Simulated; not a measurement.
{"formula": "TiV2O6", "space_group": "Cm", "property": "dielectric response", "method": {"name": "r²SCAN+U (U = 1.4 eV on Ti and 1 eV on V) finite displacements for the vibrations and the Born charges, by forces and Berry phases, and HSE06 perturbation theory for the electronic permittivity, at 0 K, in its magnetic order and averaged over that order's domains", "program": "dft", "known_error": "In our tests of this method on magnetic insulators in which HSE06 gave a value, most of them with a U, the electronic permittivity was typically 5% from the measured one (12 crystals, whose mean errors reached 10%), and the static one typically 7% (15, many measured at room temperature, whose mean errors reached 21%)."}, "notes": ["Perturbation theory here doesn't take r²SCAN with spin, so the electronic permittivity is HSE06's, on the same structure.", "The indices and the reflectance, at normal incidence, hold well below the gap and above the vibrations, and the polarisability is by Clausius and Mossotti's relation. A single permittivity is a mean over directions, and the single index and the reflectance follow from the mean electronic permittivity. The principal indices are listed lowest first, and the birefringence is their spread.", "Tensors have x along a and y in the plane of a and b, and a Born tensor is that of the atom at its site's listed position, with a row for each direction of the field. An element's sites are numbered in the structure's order.", "The listed frequencies are harmonic, at Γ and transverse, with each degenerate set given once. Stability away from Γ wasn't calculated.", "The static permittivity is for a cell that keeps its shape, so it leaves out any part from a piezoelectric strain.", "The remaining notes are on the crystal's structure and ground state.", "r²SCAN+U can choose the wrong magnetic order, or give one to a crystal that really has none.", "A U can give moments to a compound with one d electron that really has none, as it does the metal SrVO₃, and VO₂, whose ions really pair."], "caution": "Some of these results are doubtful; see the notes after them.", "values": {"static_permittivity": 30.3, "electronic_permittivity": 5.5, "ionic_permittivity": 24.9, "refractive_index": 2.34, "principal_refractive_indices": [2.188, 2.306, 2.527], "birefringence": 0.34, "reflectance_below_the_gap": 0.162, "electronic_polarisability_Å3_per_formula_unit": 14.1, "static_permittivity_tensor": [[26.8, 0, -14.7], [0, 29.0, 0], [-14.7, 0, 35.3]], "electronic_permittivity_tensor": [[5.26, 0, -0.73], [0, 5.32, 0], [-0.73, 0, 5.91]], "born_charges_e": [{"site": "Ti", "mean": 5.93, "tensor": [[4.75, 0, -1.72], [0, 5.93, 0], [-1.68, 0, 7.11]]}, {"site": "V1", "mean": 4.35, "tensor": [[2.91, 0, -0.82], [0, 4.86, 0], [-0.54, 0, 5.27]]}, {"site": "V2", "mean": 5.53, "tensor": [[6.98, 0, -0.3], [0, 4.72, 0], [-0.64, 0, 4.88]]}, {"site": "O1", "mean": -2.1, "tensor": [[-1.62, 0, 1.03], [0, -1.03, 0], [0.71, 0, -3.66]]}, {"site": "O2", "mean": -2.72, "tensor": [[-1.8, 0, 0.39], [0, -4.0, 0], [0.47, 0, -2.37]]}, {"site": "O3", "mean": -2.93, "tensor": [[-1.73, 0, -0.54], [0, -4.53, 0], [-0.82, 0, -2.55]]}, {"site": "O4", "mean": -2.64, "tensor": [[-2.22, 0, 0.72], [0, -4.15, 0], [0.94, 0, -1.56]]}, {"site": "O5", "mean": -3.12, "tensor": [[-5.28, 0, 1.53], [0, -1.04, 0], [1.7, 0, -3.03]]}, {"site": "O6", "mean": -2.28, "tensor": [[-1.99, 0, -0.3], [0, -0.78, 0], [-0.14, 0, -4.08]]}], "infrared_active_frequencies_cm-1": [147, 157, 231, 236, 242, 270, 289, 308, 316, 322, 349, 361, 390, 460, 473, 474, 493, 504, 524, 580, 642, 647, 757, 841], "permittivity_that_each_adds": [2.66, 3.1, 5.99, 0.16, 0.77, 1.62, 0.73, 0.8, 0.91, 1.29, 0.54, 0.03, 1.08, 0.81, 2.47, 0.05, 0.1, 0.51, 0.17, 0.43, 0.01, 0.34, 0.13, 0.15], "other_optical_frequencies_cm-1": [], "highest_polar_longitudinal_frequency_cm-1": 934}, "structure": {"cell": {"a": 9.202, "b": 3.829, "c": 5.902, "beta": 108.9}, "sites": [["Ti", "2a", 0, 0, 0], ["V", "2a", 0.077, 0, 0.5767], ["V", "2a", 0.726, 0, 0.3418], ["O", "2a", 0.176, 0, 0.8713], ["O", "2a", 0.1883, 0, 0.3442], ["O", "2a", 0.5487, 0, 0.0601], ["O", "2a", 0.59, 0, 0.5251], ["O", "2a", 0.8877, 0, 0.2372], ["O", "2a", 0.8936, 0, 0.6829]], "relaxed_in": "r²SCAN+U (U = 1.4 eV on Ti and 1 eV on V)", "starting_structure": "a calculated one from the Alexandria database"}, "ground_state": {"method": "r²SCAN+U", "program": "dft", "energy_above_hull_meV_per_atom": 91, "magnetic_order": "antiferromagnetic", "kind_of_order_is_decided_in_this_method": false}, "notes_on_the_results": {"notes": ["Of the 24.9 that the ions add to the mean permittivity, 5.99 comes from the vibration at 231 cm⁻¹ (kinetic energy 79% O and 13% Ti), 3.10 from that at 157 cm⁻¹ (52% V, 27% Ti and 21% O) and 2.66 from that at 147 cm⁻¹ (66% Ti and 25% V). The polar vibrations' mean frequency, weighted by what each adds and taken over inverse squares, is 230 cm⁻¹.", "The lowest optical vibration's kinetic energy is 66% Ti and 25% V, and the highest one's 80% O and 19% V.", "Where the gap without exact exchange is narrow or closed, as it is here, HSE06's electronic permittivity can be far off.", "For comparison, the crystal was relaxed again and calculated wholly in PBEsol, with a U of 2.4 eV on V. Its volume there is 0.7% smaller. That gives a mean electronic permittivity of 7.00 and a static one of 34.3, with the lowest vibration at 136 cm⁻¹. That relaxation, and any run in PBEsol with phonons or Berry phases, count in this record's times, but not in its values."]}, "run_times": {"this_property": ["r²SCAN+U finite-difference Γ-point phonons with their ground state (18 atoms, 140 k-points, spin-polarised): 81 min on 16 vCPUs (AMD EPYC).", "r²SCAN+U single point with Berry-phase polarisation, 55 runs (18 atoms, 288 k-points, spin-polarised): 2.5 to 5.3 min each on 16 vCPUs (AMD EPYC), summing to 3.4 h.", "HSE06 single point (18 atoms, 45 k-points, spin-polarised): 7.6 min on 16 vCPUs (AMD EPYC).", "HSE06 DFPT permittivity and Born charges with their ground state (18 atoms, 45 k-points, 96-point k-mesh for the field's response in a reduced basis, 12-point k-mesh for the exact exchange in that response, spin-polarised): 72 min on 32 vCPUs (AMD EPYC).", "PBEsol+U single point, 4 runs (18 atoms, spin-polarised): from 11 s (36 k-points, light settings) to 21 s (48 k-points) on 4 vCPUs (AMD EPYC), summing to 65 s.", "PBEsol+U single point (18 atoms, 240 k-points, spin-polarised): 23 s on 16 vCPUs (AMD EPYC).", "PBEsol+U search for the lowest filling of the orbitals, 2 runs (18 atoms, 12 k-points, spin-polarised, light settings): 6 to 22 s each on 4 vCPUs (AMD EPYC).", "PBEsol+U relaxation (18 atoms, 48 k-points, spin-polarised, 7 steps): 17 s on 16 vCPUs (AMD EPYC).", "PBEsol+U single point with band energies, 3 runs (18 atoms, 240 k-points, spin-polarised): from 28 s (bands at 15 k-points) to 78 s (bands at 201 k-points) on 16 vCPUs (AMD EPYC), summing to 2.5 min.", "PBEsol+U DFPT Γ-point phonons, permittivity and Born charges with their ground state (18 atoms, 140 k-points, 192-point k-mesh for the field's response in a reduced basis, spin-polarised): 81 min on 16 vCPUs (AMD EPYC).", "Together these used 139 vCPU-hours."]}}